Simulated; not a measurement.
{"formula": "Mg8Ir2In", "space_group": "Cm", "property": "relaxed structure and formation energy", "method": {"name": "r²SCAN", "program": "our DFT code", "known_error": "On alloys and other crystals with few anions or none in our tests, it missed measured formation enthalpies by 0.05 eV per atom and volumes by 1.5% on average. Its competing phases and elements may have used any of our builds. Put on one zero, their energies agreed within 0.13 meV per atom in nine of ten, but about one magnetic run in fifty ended in another state."}, "notes": ["A learned potential took the relaxation's first steps, and DFT finished it. No distortion of lower symmetry was looked for, except any that an order of spins or orbitals brings, so the crystal may be unstable against one.", "The values with spin–orbit coupling rest on a further run, with no atom moved. All the others leave it out. In our tests on six compounds, our DFT code and VASP differed by 0.01 eV per atom on average in the coupling's effect on the formation energy.", "The hull is built from a list of measured and predicted phases of these elements, in the same method. Most of those were relaxed by a learned potential and then loosely by DFT, which in a few left the potential's cell as it was.", "In our tests the cohesive energies of 22 transition metals missed by 0.4 eV per atom on average, and a compound carries its elements' errors in proportion.", "The states at the Fermi level are averaged over about 0.1 eV.", "A label such as Mg1 counts that element's sites, in the structure's order.", "The formation energy is relative to hcp Mg, fcc Ir and tetragonal In.", "Our list of phases has no other structure of this formula, so none was compared."], "values": {"formation_energy_eV_per_atom": -0.21, "energy_above_hull_meV_per_atom": 84, "cohesive_energy_eV_per_atom": 2.97, "band_gap_eV": 0.0, "states_at_fermi_level_per_eV_per_atom": 0.36, "unenhanced_sommerfeld_coefficient_mJ_per_K2_per_mol_of_atoms": 0.84, "density_g_per_cm3": 5.42, "volume_Å3_per_atom": 19.33, "magnetic_order": "none", "formation_energy_with_spin_orbit_eV_per_atom": -0.198, "band_gap_with_spin_orbit_eV": 0.0, "states_at_fermi_level_with_spin_orbit_per_eV_per_atom": 0.36, "dimensions_of_bonding": 3, "is_polar": true, "nearest_neighbours_Å": {"Mg–Ir": 2.67, "Mg–Mg": 2.72, "Mg–In": 2.9}, "neighbours": {"Mg1": "2 Ir at 2.67 Å, 6 Mg at 2.72 to 3.23 Å and 2 In at 2.91 and 3.10 Å", "Mg2": "8 Mg at 2.72 to 3.27 Å, 1 In at 2.90 Å and 2 Ir at 2.92 Å", "Mg3": "1 Ir at 2.69 Å, 9 Mg at 2.90 to 3.42 Å and 2 In at 2.93 and 3.00 Å", "Mg4": "3 Ir (1 at 2.69, 1 at 2.72 and 1 at 2.75 Å), 7 Mg at 2.90 to 3.19 Å and 1 In at 3.47 Å", "Mg5": "3 Ir (1 at 2.74, 1 at 2.79 and 1 at 2.93 Å), 1 In at 2.93 Å and 9 Mg at 2.93 to 3.51 Å", "Ir": "9 Mg at 2.67 to 2.93 Å", "In": "11 Mg at 2.90 to 3.47 Å"}, "lowest_mixture_of_other_formulas": [{"formula": "Mg3Ir", "space_group": "P6_3cm", "share_of_atoms": 0.49, "formation_energy_eV_per_atom": -0.35, "structure_is_from": "the Materials Project"}, {"formula": "Mg6IrIn2", "space_group": "P-62m", "share_of_atoms": 0.409, "formation_energy_eV_per_atom": -0.241, "structure_is_by_analogy": true}, {"formula": "Mg44Ir7", "space_group": "F-43m", "share_of_atoms": 0.101, "formation_energy_eV_per_atom": -0.228, "structure_is_from": "the Materials Project"}], "energy_above_that_mixture_meV_per_atom": 84}, "structure": {"cell": {"a": 7.773, "b": 14.199, "c": 4.683, "beta": 124.63}, "sites": [["Mg", "2a", 0, 0, 0], ["Mg", "2a", 0.2619, 0, 0.7058], ["Mg", "4b", 0.1006, 0.3808, 0.6591], ["Mg", "4b", 0.3971, 0.2007, 0.973], ["Mg", "4b", 0.443, 0.3242, 0.5164], ["Ir", "4b", 0.1912, 0.1638, 0.2755], ["In", "2a", 0.7057, 0, 0.2495]], "relaxed_in": "r²SCAN", "before_relaxation": {"source": "a calculated one from the Alexandria database", "space_group": "Cm", "cell": {"a": 7.85, "b": 14.231, "c": 4.729, "beta": 124.34}, "sites": [["Mg", "2a", 0, 0, 0], ["Mg", "2a", 0.2609, 0, 0.7008], ["Mg", "4b", 0.0971, 0.3809, 0.6615], ["Mg", "4b", 0.3944, 0.2007, 0.979], ["Mg", "4b", 0.4426, 0.3245, 0.5259], ["Ir", "4b", 0.1908, 0.1641, 0.2856], ["In", "2a", 0.7025, 0, 0.2521]]}}, "notes_on_the_results": {"notes": ["No lower state came from starting with parallel or opposed spins."]}, "run_times": {"relaxation_and_ground_state": ["The learned potential PET-MAD, first guess at the structure, which DFT may not use (11 atoms): 14 s on 4 vCPUs (Intel Xeon).", "Our DFT code, r²SCAN single point, 3 runs (11 atoms): from 10 s (160 k-points, light settings) to 27 s (54 k-points, spin-polarised) on 4 vCPUs, summing to 47 s.", "Our DFT code, r²SCAN single point, 8 runs: from 22 s (11 atoms, 160 k-points, spin-polarised, light settings) to 36 s (11 atoms, 468 k-points) on 16 vCPUs (Intel Xeon), summing to 3.7 min.", "Our DFT code, r²SCAN relaxation, 2 runs (11 atoms, 6 steps): 22 s (468 k-points) and 35 s (192 k-points) on 16 vCPUs.", "Our DFT code, r²SCAN single point with band energies (11 atoms, 250 k-points, bands at 314 k-points): 19 s on 16 vCPUs (Intel Xeon).", "Our DFT code, r²SCAN single point with density of states (11 atoms, 90 k-points, 720-point k-mesh for the density of states): 10 s on 16 vCPUs (AMD EPYC).", "Our DFT code, r²SCAN+SOC single point with density of states (11 atoms, 90 k-points, 720-point k-mesh for the density of states): 26 s on 16 vCPUs (AMD EPYC).", "Together these used 93 vCPU-minutes."]}}